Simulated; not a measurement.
{"formula": "Bi11Co2O20", "space_group": "P1", "property": "relaxed structure and formation energy", "method": {"name": "r²SCAN+U (U = 2.3 eV on Co)", "program": "dft", "known_error": "On oxides and halides with a U in our tests, it missed measured formation enthalpies by 0.03 eV per atom and volumes by 1% on average. Its competing phases and elements may have used any of our builds. Put on one zero, their energies agreed within 0.13 meV per atom in nine of ten, but about one magnetic run in fifty ended in another state."}, "notes": ["The values with spin–orbit coupling rest on a further run, with no atom moved and the spins started along c. All the others leave it out. In our tests on four compounds of Pb, formation energies lay 0.12 eV per atom below measured enthalpies on average without the coupling, and 0.03 below with it.", "The hull is built from a list of measured and predicted phases of these elements, in the same method. Most of those were relaxed by a learned potential and then loosely by DFT, which in a few left the potential's cell as it was.", "The energies of the metals with a U, and of O₂, F₂ and Cl₂, each have a shift that is fitted to measured formation enthalpies.", "A label such as Bi1 counts that element's sites, in the structure's order.", "The formation energy is relative to rhombohedral Bi, Co's fitted energy and O₂'s fitted energy.", "In our tests on oxides, the gap in r²SCAN with a U missed measured ones by 0.5 eV on average, and was about as often too wide as too narrow.", "r²SCAN+U can choose the wrong magnetic order, or give one to a crystal that really has none."], "caution": "Some of these results are doubtful; see the notes after them.", "values": {"formation_energy_eV_per_atom": -1.287, "energy_above_hull_meV_per_atom": 53, "band_gap_eV": 1.35, "gap_is_direct": true, "least_direct_gap_eV": 1.35, "density_g_per_cm3": 8.59, "volume_Å3_per_atom": 16.03, "magnetic_order": "ferrimagnetic", "kind_of_order_is_decided_in_this_method": false, "net_moment_μB_per_formula_unit": 1.0, "formation_energy_with_spin_orbit_eV_per_atom": -1.146, "band_gap_with_spin_orbit_eV": 1.36, "dimensions_of_bonding": 3, "is_polar": true, "nearest_neighbours_Å": {"Co–O": 1.76, "Bi–O": 2.05}, "neighbours": {"Bi1": "4 O at 2.09 to 2.47 Å [BiO₄, all to one side, with angles of 71 to 152°]", "Bi2": "6 O (5 at 2.06 to 2.65 and 1 at 2.98 Å) [1 more O at 3.25 Å]", "Bi3 and Bi6": "5 O at 2.08 to 2.54 Å", "Bi4": "5 O (3 at 2.05 to 2.22 and 2 at 2.60 to 2.87 Å) [2 more O at 3.30 to 3.32 Å]", "Bi5 and Bi10": "6 O (3 at 2.09 to 2.25 and 3 at 2.58 to 3.00 Å) [more O from 3.10 Å]", "Bi7 and Bi8": "5 O at 2.08 to 2.68 Å [more O from 3.05 Å]", "Bi9": "5 O (4 at 2.09 to 2.44 and 1 at 2.99 Å) [2 more O at 3.31 to 3.36 Å]", "Bi11": "6 O (3 at 2.10 to 2.22, 1 at 2.50 and 2 at 2.95 to 3.01 Å) [1 more O at 3.34 Å]", "Co1": "4 O at 1.82 to 1.94 Å [CoO₄, with angles of 98 to 144°]", "Co2": "4 O at 1.76 to 1.86 Å [CoO₄ tetrahedron, angles 99 to 113°]", "O1 and O20": "3 Bi at 2.20 to 2.23 Å", "O2 and O8": "1 Co at 1.88 to 1.89 Å and 2 Bi (1 at 2.09 to 2.15 and 1 at 2.54 to 2.58 Å)", "O3 and O19": "3 Bi (2 at 2.09 to 2.15 and 1 at 2.59 to 2.68 Å, the nearest two 121 to 125° apart)", "O4": "4 Bi (2 at 2.06 to 2.10 and 2 at 3.00 to 3.01 Å, the nearest two 119° apart)", "O5, O13 and O18": "3 Bi at 2.05 to 2.50 Å", "O6": "4 Bi (2 at 2.08 to 2.25 and 2 at 2.65 to 2.83 Å, the nearest two 119° apart)", "O7": "2 Co at 1.82 and 1.86 Å (129° apart) and 1 Bi at 2.87 Å", "O9": "1 Co at 1.78 Å and 2 Bi at 2.47 and 2.63 Å", "O10": "1 Co at 1.94 Å and 2 Bi at 2.25 Å", "O11": "3 Bi (1 at 2.22, 1 at 2.24 and 1 at 2.25 Å)", "O12": "1 Co at 1.76 Å and 3 Bi (1 at 2.50, 1 at 2.95 and 1 at 3.00 Å)", "O14": "1 Co at 1.80 Å and 3 Bi (1 at 2.47, 1 at 2.51 and 1 at 2.71 Å)", "O15": "4 Bi (3 at 2.10 to 2.47 and 1 at 2.99 Å)", "O16": "3 Bi (1 at 2.09, 1 at 2.12 and 1 at 2.51 Å, the nearest two 126° apart)", "O17": "4 Bi (2 at 2.09 to 2.19, 1 at 2.60 and 1 at 2.98 Å, the nearest two 119° apart)"}, "shortest_distances_of_other_pairs_Å": {"Co–Co": 3.33, "Bi–Co": 3.36, "Bi–Bi": 3.55}, "lowest_mixture_of_other_formulas": [{"formula": "Bi2O3", "space_group": "P2_1/c", "share_of_atoms": 0.581, "formation_energy_eV_per_atom": -1.373, "structure_is_from": "the Materials Project"}, {"formula": "Bi4O7", "space_group": "P-1", "share_of_atoms": 0.278, "formation_energy_eV_per_atom": -1.291, "structure_is_from": "the Materials Project"}, {"formula": "Co3O4", "space_group": "Fd-3m", "share_of_atoms": 0.141, "formation_energy_eV_per_atom": -1.309, "structure_is_from": "the Materials Project"}], "energy_above_that_mixture_meV_per_atom": 53}, "structure": {"cell": {"a": 9.008, "b": 8.832, "c": 8.599, "alpha": 108.86, "beta": 108.87, "gamma": 110.3}, "sites": [["Bi", "1a", 0, 0, 0], ["Bi", "1a", -0.0145, 0.6416, 0.3332], ["Bi", "1a", 0.1562, 0.1452, 0.6903], ["Bi", "1a", 0.1989, 0.5405, 0.0539], ["Bi", "1a", 0.2898, 0.8361, 0.8247], ["Bi", "1a", 0.3659, 0.0434, 0.3891], ["Bi", "1a", 0.6208, 0.6672, -0.0008], ["Bi", "1a", 0.6521, 0.8225, 0.477], ["Bi", "1a", 0.701, 0.1889, 0.8816], ["Bi", "1a", 0.8025, 0.4956, 0.6784], ["Bi", "1a", 0.8578, 0.1871, 0.3398], ["Co", "1a", 0.345, 0.4348, 0.5166], ["Co", "1a", 0.5001, 0.3642, 0.2126], ["O", "1a", 0.1053, 0.9522, 0.8012], ["O", "1a", 0.1248, 0.221, 0.4245], ["O", "1a", 0.141, 0.7069, 0.9349], ["O", "1a", 0.0853, 0.604, 0.5613], ["O", "1a", 0.2385, 0.7121, 0.3091], ["O", "1a", 0.2569, 0.9856, 0.5777], ["O", "1a", 0.3549, 0.4227, 0.3047], ["O", "1a", 0.3963, 0.5978, 0.7572], ["O", "1a", 0.4477, 0.353, -0.0106], ["O", "1a", 0.5078, 0.3455, 0.5995], ["O", "1a", 0.4907, 0.7382, 0.1733], ["O", "1a", 0.501, 0.1651, 0.2135], ["O", "1a", 0.6155, 0.0754, 0.5494], ["O", "1a", 0.7181, 0.5681, 0.3886], ["O", "1a", 0.7495, 0.9651, 0.0706], ["O", "1a", 0.7821, 0.7239, 0.8169], ["O", "1a", 0.8597, 0.45, 0.9216], ["O", "1a", 0.8707, 0.9553, 0.4428], ["O", "1a", 0.8812, 0.0972, 0.8335], ["O", "1a", 0.8989, 0.3446, 0.1873]], "relaxed_in": "r²SCAN+U (U = 2.3 eV on Co)", "before_relaxation": {"source": "a calculated one from the Materials Project", "space_group": "P1", "cell": {"a": 8.742, "b": 8.835, "c": 8.841, "alpha": 110.53, "beta": 108.7, "gamma": 107.96}, "sites": [["Bi", "1a", 0, 0, 0], ["Bi", "1a", 0.0059, 0.6449, 0.3574], ["Bi", "1a", 0.152, 0.1375, 0.7016], ["Bi", "1a", 0.2049, 0.5334, 0.0534], ["Bi", "1a", 0.3197, 0.8248, 0.8452], ["Bi", "1a", 0.3611, 0.0552, 0.394], ["Bi", "1a", 0.6376, 0.6563, 0.0176], ["Bi", "1a", 0.6504, 0.8261, 0.4902], ["Bi", "1a", 0.6898, 0.2022, 0.8904], ["Bi", "1a", 0.7959, 0.493, 0.6822], ["Bi", "1a", 0.8209, 0.1722, 0.3279], ["Co", "1a", 0.3068, 0.4353, 0.5289], ["Co", "1a", 0.5054, 0.3588, 0.225], ["O", "1a", 0.1147, 0.9446, 0.8059], ["O", "1a", 0.1186, 0.2141, 0.4272], ["O", "1a", 0.1393, 0.6968, 0.9267], ["O", "1a", 0.1686, 0.5999, 0.5553], ["O", "1a", 0.2345, 0.7206, 0.2969], ["O", "1a", 0.2711, 0.9899, 0.5852], ["O", "1a", 0.3307, 0.4001, 0.2796], ["O", "1a", 0.3862, 0.5749, 0.7959], ["O", "1a", 0.4798, 0.3531, 0.0107], ["O", "1a", 0.5001, 0.3554, 0.5987], ["O", "1a", 0.4998, 0.7315, 0.188], ["O", "1a", 0.5143, 0.1524, 0.2154], ["O", "1a", 0.6207, 0.0846, 0.5532], ["O", "1a", 0.7225, 0.5558, 0.4151], ["O", "1a", 0.73, 0.9515, 0.0691], ["O", "1a", 0.7718, 0.7266, 0.818], ["O", "1a", 0.8517, 0.4637, 0.9367], ["O", "1a", 0.8759, 0.9474, 0.4529], ["O", "1a", 0.8817, 0.1014, 0.8369], ["O", "1a", 0.8836, 0.337, 0.1914]]}}, "notes_on_the_results": {"notes": ["DFT reaches this structure both by itself and after a learned potential has taken the relaxation's first steps. No distortion of lower symmetry was looked for, except any that an order of spins or orbitals brings, so the crystal may be unstable against one.", "The crystal's relaxation moved far from the starting structure.", "Through its 4 to 6 O, each Bi shares edges with 1 to 6 Bi, and corners with 3 to 8 Bi (Bi–O–Bi 73 to 146°) and 0 to 2 Co. Through its 4 O, Co1 shares corners with 7 Bi and 1 Co (Co–O–Co 129°). Through its 4 O, Co2 shares corners with 9 Bi and 1 Co (Co–O–Co 129°).", "No other structure of this formula was found to lie lower.", "The magnetic order is undecided, since the lowest states are too close to rank with confidence.", "The gap depends on the order: in r²SCAN+U and on the same k-points, another state, with opposed spins and no net moment, has a gap that is 0.08 eV wider.", "Occupations of the d shells' natural orbitals, out of 1 for each spin, with U = 2.3 eV on Co: Co1, majority 1.00 × 2, 0.99 × 2, 0.98 and minority 0.99, 0.37, 0.26, 0.20, 0.17; Co2, majority 1.00, 0.99 × 4 and minority 0.44, 0.43, 0.39, 0.38, 0.32.", "The electrons with a U may settle in several states, and this is the lowest that a search found in this cell.", "The band gap is direct, at Γ. Both edges of the gap belong to the minority spin."]}, "run_times": {"relaxation_and_ground_state": ["The learned potential PET-OMat, first guess at the structure, which DFT may not use (33 atoms): 11 s on 4 vCPUs (Intel Xeon).", "r²SCAN+U single point, 33 runs: from 14 s (33 atoms, 18 k-points, spin-polarised, light settings) to 3.1 min (66 atoms, 48 k-points, spin-polarised) on 16 vCPUs, summing to 24 min.", "r²SCAN+U search for the lowest filling of the orbitals, 3 runs (33 atoms, 8 k-points, spin-polarised, light settings): 19 s to 6.0 min each on 16 vCPUs, summing to 8.9 min.", "r²SCAN+U relaxation, 4 runs (spin-polarised): from 57 s (33 atoms, 3×3×3 k-mesh, 7 steps) to 5.2 min (66 atoms, 12 k-points, 8 steps) on 16 vCPUs, summing to 11 min.", "r²SCAN+U single point with band energies, 3 runs (33 atoms, spin-polarised): from 62 s (18 k-points, bands at 16 k-points) to 3.3 min (96 k-points, bands at 92 k-points) on 16 vCPUs (Intel Xeon), summing to 6.5 min.", "r²SCAN+U+SOC single point with band energies (33 atoms, 18 k-points, bands at 16 k-points): 3.5 min on 16 vCPUs (Intel Xeon).", "Together these used 14 vCPU-hours."]}}